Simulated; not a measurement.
{"formula": "SrAgP", "space_group": "P6_3/mmc", "property": "point defect", "of": {"defect": "interstitial P"}, "method": {"name": "HSE06 supercell at one k-point, with the atoms held where r²SCAN left them after a search in PBEsol, and corrected for its size", "program": "VASP 6.6.1, with our DFT code for the band gap and the permittivities, and pydefect 0.10.1 for the correction", "known_error": "This sort of defect wasn't checked systematically, but donors' levels deeper than 0.1 eV were 0.3 eV from measured ones on average, and anion vacancies' 0.5 eV."}, "notes": ["Charges from −1 to −3 were calculated, in a supercell of 48 atoms whose images lie 11.3 Å apart. There, at one mean-value k-point, away from Γ, VASP relaxed nine defect structures with PBEsol, and then, with r²SCAN, the best at each charge that the defect held. A relaxation stops, often at its first step in the second functional, once it is predicted to gain under 4 meV more in the first or 8 meV in the second, and that gain is counted. One that runs out of steps may have up to 50 meV left. The size correction (after Kumagai and Oba) uses a static permittivity of 20 to 24 by axis.", "Only its likeliest places were calculated, so a lower one may have been missed. Only the nearest neighbours are listed, so longer bonds may be left out.", "A shallow level's depth isn't the hybrid's own, since the model takes its mass and permittivity from the study in r²SCAN."], "caution": "Some of these results are doubtful; see the notes after them.", "values": {"host_band_gap_eV": 0.89, "stable_charges": [0, -1], "further_charges_may_be_stable": true, "transition_levels": [{"charges": "0/-1", "above_valence_band_eV": 0.0, "below_conduction_band_eV": 0.89, "kind": "shallow acceptor"}]}, "structure": {"cell": {"a": 4.407, "c": 8.321}, "sites": [["Sr", "2a", 0, 0, 0], ["Ag", "2c", "1/3", "2/3", 0.25], ["P", "2d", "1/3", "2/3", 0.75]], "relaxed_in": "r²SCAN", "starting_structure": "a measured one from the Crystallography Open Database"}, "ground_state": {"method": "r²SCAN", "program": "our DFT code", "energy_above_hull_meV_per_atom": 0, "magnetic_order": "none"}, "notes_on_the_results": {"notes": ["VASP then ran HSE06 on three of the defect's structures and on the perfect cell, with the atoms held. Those are the states that were stable in r²SCAN or might become so, and the hybrid hasn't tested any other charge. The valence-band top is the perfect cell's highest level, moved by r²SCAN's step from its k-point to the true top, and the gap of 0.9 eV is HSE06's by our DFT code.", "As the Fermi level rises through the gap, the defect's charge goes from 0 to −1. (0/−1) is shallow: no supercell had that charge, and a hydrogen-like model with a calculated band mass of 0.2 free-electron masses binds it by under 0.01 eV. No positive state was found to be stable in the gap.", "Counting from the valence-band top, the study from r²SCAN's energies, in the same gap, has (0/−1) shallow, under 0.01 eV from the valence-band top by a hydrogen-like model.", "At a charge of −1, it has 1 P at 2.27 Å and 3 Ag at 2.63 to 2.71 Å, and one P atom has moved 1.1 Å away from it.", "No run was made at a charge of 0, so a deeper state there isn't ruled out. No run was made at a positive charge, since the search stops where PBEsol shows no level of the defect's own for more holes, so such a state isn't ruled out.", "The remaining notes are on the crystal's structure and ground state.", "At its size, the gap in r²SCAN is typically 20 to 40% too narrow, by our tests, and can be under half the real one."]}, "run_times": {"this_property": ["Our DFT code, r²SCAN single point (6 atoms, 75 k-points): 5 s on 4 vCPUs (AMD EPYC).", "Our DFT code, HSE06 single point with band energies (6 atoms, 144 k-points, bands at 1 k-point): 20 s on 16 vCPUs (AMD EPYC).", "Our DFT code, r²SCAN single point with band energies (6 atoms, 196 k-points, bands at 4 k-points): 8 s on 4 vCPUs (AMD EPYC).", "Our DFT code, r²SCAN DFPT Γ-point phonons, permittivity and Born charges with their ground state (6 atoms, 405 k-points, further k-points of its own for the field's response): 49 s on 16 vCPUs (AMD EPYC).", "pydefect, finite-size charge corrections, 15 runs: 2 to 3 s each on 4 vCPUs, summing to 34 s.", "Its runs, timed or not, include those on the perfect crystal, and the semilocal search for the defect's structures."]}}